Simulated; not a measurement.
{"formula": "BaCa4Mg", "space_group": "P4/mmm", "property": "magnetic moments under pressure", "method": {"name": "r²SCAN, from cells of slightly less and more volume with the shape and atoms relaxed, at 0 K", "program": "dft", "known_error": "In our tests of r²SCAN on three strongly magnetic metals, the net moment's fall with pressure was within 12% of the measured one in two of them, but three times too small in YFe₂, and in 29 crystals whose d ln m/d ln V was 1 or more, another meta-GGA found no magnetic order in half, and typically differed by a factor of two in the rest."}, "caution": "Some of these results are doubtful; see the notes after them.", "values": {"log_moment_slope_with_log_volume": -0.48, "hydrostatic_bulk_modulus_GPa": 16.7}, "structure": {"cell": {"a": 4.017, "c": 15.931}, "sites": [["Ba", "1a", 0, 0, 0], ["Ca", "2g", 0, 0, 0.3783], ["Ca", "2h", 0.5, 0.5, 0.2042], ["Mg", "1d", 0.5, 0.5, 0.5]], "relaxed_in": "r²SCAN", "starting_structure": "a calculated one from the Alexandria database"}, "ground_state": {"method": "r²SCAN", "program": "dft", "energy_above_hull_meV_per_atom": 29, "magnetic_order": "ferrimagnetic", "kind_of_order_is_decided_in_this_method": false}, "notes_on_the_results": {"notes": ["With 2% less and more volume (steps of 0.02 in ln V), and the shape and atoms relaxed, in the same magnetic order, the pressure changes by +0.34 and −0.32 GPa, which is a bulk modulus of 16.7 GPa. Each 1% of volume changes a by 0.38% and c by 0.24%.", "The integral of the spin density's size, which is 0.30 μB per atom, changes by +0.90% when squeezed and by −1.03% when stretched, so d ln m/d ln V is −0.48. The net moment changes by +0.023 and −0.023 μB per formula unit.", "Its elastic constants didn't settle whether the structure is mechanically stable, and these results are for it with its symmetry kept.", "The remaining notes are on the crystal's structure and ground state.", "The magnetic order is undecided, since the lowest states are too close to rank with confidence. DFT often gives a metal weak moments that the real one lacks, so this one's may not be real."]}, "run_times": {"this_property": ["r²SCAN relaxation in a fixed cell, 5 runs (6 atoms, 324 k-points, spin-polarised): from 18 s (1 step) to 36 s (3 steps) on 16 vCPUs, summing to 2.3 min."]}}